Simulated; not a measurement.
{"formula": "C22H30O6S2", "space_group": "P-1", "property": "effective masses", "method": {"name": "r²SCAN+rVV10 without spin–orbit coupling or phonons, as the bare bands' conductivity masses, averaged over each edge's carriers at 300 K", "program": "The DFT code and BoltzTraP2 26.3.1"}, "notes": ["A carrier's mass is the harmonic mean over directions.", "The distance to the next band is the least at one k-point, among the states within 0.1 eV of the edge.", "A density-of-states mass gives the effective density of states at 300 K, and can lie under the conductivity mass where a band isn't parabolic.", "Values are capped at 50 mₑ. A heavier mass is only rough, and the interpolation's noise can make it far too light.", "Coordinates of k are in the reciprocal axes of the conventional cell."], "caution": "The crystal's structure or ground state is in some doubt; see the notes after the results.", "values": {"electron_mass_mₑ": 15, "electron_masses_by_direction_mₑ": {"at 7° from b": 7.8, "at 5° from the normal to the bc plane": 23, "at 8° from the normal to the ab plane": 45}, "electron_density_of_states_mass_mₑ": 8.5, "effective_density_of_conduction_states_at_300_K_per_cm3": 6.2e+20, "conduction_bottom_at": "zone-boundary point k = (0.5, 0.5, 0.5)", "distance_to_the_next_conduction_band_eV": 1.39, "hole_mass_mₑ": 6.4, "hole_masses_by_direction_mₑ": {"along a": 2.3, "at 11° from the normal to the ac plane": 49, "at 12° from c": "over 50"}, "hole_density_of_states_mass_mₑ": 7.4, "effective_density_of_valence_states_at_300_K_per_cm3": 5e+20, "valence_top_at": "zone-boundary point k = (0, 0.5, 0)", "distance_to_the_next_valence_band_eV": 0.82}, "structure": {"cell": {"a": 5.565, "b": 10.116, "c": 10.813, "alpha": 62.08, "beta": 85.21, "gamma": 77.13}, "sites": [["C", "2i", 0.0014, 0.188, 0.4754], ["C", "2i", 0.0676, 0.3624, 0.9942], ["C", "2i", 0.0619, 0.6945, 0.4702], ["C", "2i", 0.1386, 0.6093, 0.9315], ["C", "2i", 0.1546, 0.8629, 0.8707], ["C", "2i", 0.2129, 0.4712, 0.9235], ["C", "2i", 0.226, 0.2053, 0.383], ["C", "2i", 0.2627, 0.7372, 0.8598], ["C", "2i", 0.2731, 0.7227, 0.3684], ["C", "2i", 0.3455, 0.6042, 0.3153], ["C", "2i", 0.4683, 0.3494, 0.7985], ["H", "2i", 0.0325, 0.073, 0.5646], ["H", "2i", 0.101, 0.3023, 0.5827], ["H", "2i", 0.1072, 0.579, 0.5587], ["H", "2i", 0.1588, 0.8031, 0.5828], ["H", "2i", 0.2013, 0.3206, 0.2947], ["H", "2i", 0.1823, 0.5941, 0.2733], ["H", "2i", 0.2123, 0.9699, 0.8343], ["H", "2i", 0.2211, 0.8361, 0.2791], ["H", "2i", 0.2609, 0.1236, 0.3408], ["H", "2i", 0.2974, 0.3447, 0.759], ["H", "2i", 0.3912, 0.1867, 0.4421], ["H", "2i", 0.4306, 0.7277, 0.8039], ["H", "2i", 0.4221, 0.4913, 0.4006], ["H", "2i", 0.4341, 0.7261, 0.4182], ["H", "2i", 0.4582, 0.7625, 0.1142], ["O", "2i", 0.0664, 0.1582, 0.8996], ["O", "2i", 0.3321, 0.0774, 0.1053], ["O", "2i", 0.4135, 0.4631, 0.8476], ["S", "2i", 0.1068, 0.1675, 0.0253]], "relaxed_in": "r²SCAN+rVV10", "starting_structure": "a measured one from the Crystallography Open Database"}, "ground_state": {"method": "r²SCAN+rVV10", "program": "dft", "energy_above_hull_meV_per_atom": 197, "magnetic_order": "none"}, "notes_on_the_results": {"notes": ["Holes, whose edge lies at the zone-boundary point k = (0, 0.5, 0): 2.29 mₑ along a, 48.8 at 11° from the normal to the ac plane and 89 at 12° from c, with a harmonic mean of 6.42. Their density-of-states mass, with all bands and valleys, is 7.39 mₑ. At the edge's own wavevector, the next band lies 0.95 eV lower. Among the states within 0.1 eV of the edge, that vertical distance falls to about 0.82 eV.", "The remaining notes are on the crystal's structure and ground state.", "Its volume ends 7% smaller than in the measured structure from which it began. The calculation leaves out thermal and zero-point expansion.", "In our tests on crystals of molecules, so narrow a gap in r²SCAN+rVV10 was typically 25 to 40% narrower than HSE06's, which may itself be too narrow."], "on_the_method": {"known_error": "We have no test on crystals of molecules or on bands as narrow as its electrons' and holes', whose masses depend strongly on the functional, and whose real carriers often hop as small polarons."}}, "run_times": {"this_property": ["r²SCAN+rVV10 single point with band energies, 5 runs (60 atoms, 24 k-points): from 12 s (bands at 1 k-point) to 37 s (bands at 320 k-points) on 16 vCPUs, summing to 2.1 min.", "BoltzTraP2, band interpolation and Boltzmann transport (60 atoms, 2 bands, 327 irreducible k-points): 3 s on 4 vCPUs (AMD EPYC).", "Together these used 34 vCPU-minutes."]}}